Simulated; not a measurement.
{"formula": "TiCuGa", "space_group": "P6_3/mmc", "property": "electric field gradients and quadrupole couplings", "method": {"name": "r²SCAN", "program": "dft", "known_error": "In our tests on 74 crystals, none a known magnet or with a U, 83 quadrupole couplings lay typically 10% from the measured ones, but small ones can be far off, and in four salts with nearly degenerate d orbitals Fe's Mössbauer splittings were mostly 1.6 to 3 times too large."}, "notes": ["The gradients are for atoms at rest. Vzz is the tensor's principal value of largest size. A coupling is the size of eQVzz/h, for the isotope's tabulated quadrupole moment Q (Stone, IAEA, INDC(NDS)-0833, 2021).", "The gradients are those of the magnetic state, whose order, uneven filling of the orbitals or slight distortion can give a site a gradient or an asymmetry that the structure's symmetry forbids. Where it makes a site's atoms differ, the largest is given. An NQR line leaves out the hyperfine field of that order, which would split it.", "The remaining notes are on the crystal's structure and ground state.", "r²SCAN can give a metal moments that are too large, or that the real one lacks, and can choose the wrong order."], "caution": "Some of these results are doubtful; see the notes after them.", "values": {"sites": {"Ti": {"Vzz_1e21_V_per_m2": -6.09, "asymmetry": 0.09, "isotope": "49Ti", "quadrupole_coupling_size_MHz": 36.4, "highest_NQR_line_MHz": 7.79}, "Cu": {"Vzz_1e21_V_per_m2": 1.83, "asymmetry": 0.13, "Vzz_axis": "along c", "isotope": "63Cu", "quadrupole_coupling_size_MHz": 9.73, "highest_NQR_line_MHz": 4.88}, "Ga": {"Vzz_1e21_V_per_m2": 8.81, "asymmetry": 0.01, "isotope": "69Ga", "quadrupole_coupling_size_MHz": 36.4, "highest_NQR_line_MHz": 18.2}}}, "structure": {"cell": {"a": 4.159, "c": 5.748}, "sites": [["Ti", "2a", 0, 0, 0], ["Cu", "2c", "1/3", "2/3", 0.25], ["Ga", "2d", "1/3", "2/3", 0.75]], "relaxed_in": "r²SCAN", "starting_structure": "a calculated one from the Alexandria database"}, "ground_state": {"method": "r²SCAN", "program": "dft", "energy_above_hull_meV_per_atom": 0, "magnetic_order": "antiferromagnetic"}, "notes_on_the_results": {"notes": ["By Löwdin's projections, Cu's d orbitals hold 9.66 electrons, and dxy + dx²−y² − (dxz + dyz)/2 − dz² is −0.05, with z along the axis of Vzz. These counts move charge from anions to cations, so they compare only between sites with like neighbours, and to about 0.03 electron. A positive imbalance makes Vzz more positive, but uneven p orbitals, which aren't counted, often outweigh it.", "At Ti and Ga, a coarser mesh of k-points may change the gradient by up to a quarter, or by 0.04 × 10²¹ V/m² where it is small."]}, "run_times": {"this_property": ["r²SCAN single point with electric field gradients, 2 runs (12 atoms, spin-polarised): 25 s (540 k-points) and 65 s (1,056 k-points) on 16 vCPUs (AMD EPYC).", "r²SCAN single point (12 atoms, 648 k-points, spin-polarised): 45 s on 16 vCPUs (AMD EPYC).", "Together these used 36 vCPU-minutes."]}}